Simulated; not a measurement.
{"formula": "MgGeF4", "space_group": "C2", "property": "second-order optical susceptibility", "method": {"name": "r²SCAN perturbation theory to third order, for the electrons at low frequency with the ions held, on the structure from r²SCAN+rVV10", "program": "The DFT code, with our own scripts for the figures over directions", "known_error": "In our tests on 17 crystals with gaps over 1.5 eV in r²SCAN, a main entry was typically 15% from the one measured with infrared light and at worst 3 times it, in NaNO₂, and small entries were far rougher."}, "notes": ["The response has local fields but no excitons, and keeps r²SCAN's own gap, which is about 4.9 eV on its k-mesh, though a mesh can miss the band edges.", "d is half of χ⁽²⁾, in Voigt's notation with x along a, y along b and z normal to both. Symmetry, and Kleinman's at low frequency, gives the entries that aren't listed, and all change sign in the inverted crystal.", "A powder's d is Kurtz and Perry's root mean square over orientations, which ignores phase matching. The largest d is a size, without its sign.", "Miller's ratio is the powder's d over the cube of the mean linear susceptibility.", "The remaining notes are on the crystal's structure and ground state.", "The gap of a halide in r²SCAN+rVV10 is typically 25 to 35% too narrow, by our tests."], "structure": {"cell": {"a": 13.432, "b": 5.554, "c": 4.689, "beta": 110.22}, "sites": [["Mg", "2a", 0, 0, 0], ["Mg", "2b", 0, 0.4521, 0.5], ["Ge", "4c", 0.1938, 0.8059, 0.6624], ["F", "4c", 0.0592, 0.7438, 0.3224], ["F", "4c", 0.063, 0.2302, 0.3086], ["F", "4c", 0.1321, 0.9841, 0.8923], ["F", "4c", 0.1454, 0.5323, 0.8095]], "relaxed_in": "r²SCAN+rVV10", "starting_structure": "a calculated one from the Alexandria database"}, "values": {"powder_d_pm_per_V": 0.57, "largest_d_with_pump_and_harmonic_polarised_alike_pm_per_V": 1.14, "light_polarised_for_that_d": "along b", "d_pm_per_V": {"d22": -1.14, "d16": -0.29, "d14": 0.21, "d23": 0.12}, "refractive_indices_for_light_polarised": {"at θ = 77° from z and φ = 0° from x": 1.532, "at θ = 13° from z and φ = 180° from x": 1.542, "along b": 1.58}, "miller_ratio_pm_per_V": 0.205}, "ground_state": {"method": "r²SCAN+rVV10", "program": "dft", "energy_above_hull_meV_per_atom": 92, "magnetic_order": "none"}, "notes_on_the_results": {"notes": ["The remaining notes are on the crystal's structure and ground state.", "The crystal's relaxation began in space group P1 with 12 atoms in the primitive cell, and ended within 0.03 Å of the higher symmetry of space group C2."]}, "run_times": {"this_property": ["r²SCAN DFPT Raman tensors and χ⁽²⁾ with their ground state (12 atoms, 36 k-points, 80-point k-mesh for the density and further k-points of its own for the field's response): 94 s on 16 vCPUs (Intel Xeon)."]}}